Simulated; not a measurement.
{"formula": "Mn2Rh3Ir2", "space_group": "C2/m", "property": "Mössbauer parameters", "of": {"nucleus": "193Ir"}, "method": {"name": "r²SCAN", "program": "dft", "known_error": "These runs use the DFT code's usual PAW data, as the ground state did."}, "notes": ["The hyperfine field rests on the calculated magnetic order, leaves out its orbital and dipolar parts, which can be as large, and isn't given as a value. It has hardly been tested at this nucleus, and may be several times off.", "Spin–orbit coupling is left out, which can move the gradients at and beside Ir. In our tests it moved some heavy elements' by next to nothing, and Bi's in Bi₂Se₃ by over half.", "The gradients are those of the magnetic state, whose order, uneven filling of the orbitals or slight distortion can give a site a gradient or an asymmetry that the structure's symmetry forbids.", "The remaining notes are on the crystal's structure and ground state.", "r²SCAN can give a metal moments that are too large, or that the real one lacks, and can choose the wrong order."], "structure": {"cell": {"a": 8.542, "b": 3.77, "c": 6.061, "beta": 98.11}, "sites": [["Mn", "4i", 0.4303, 0, 0.2814], ["Rh", "2a", 0, 0, 0], ["Rh", "4i", 0.2858, 0, 0.8556], ["Ir", "4i", 0.1392, 0, 0.4302]], "relaxed_in": "r²SCAN", "starting_structure": "a calculated one from the Alexandria database"}, "values": {"sites": {"Ir": {"isomer_shift_mm_per_s": 0.67, "quadrupole_splitting_mm_per_s": 0.21, "Vzz_1e21_V_per_m2": 1.3, "asymmetry": 0.5, "Vzz_axis": "at 62° to its shortest bond (to Ir)", "contact_hyperfine_field_T": null}}}, "ground_state": {"method": "r²SCAN", "program": "dft", "energy_above_hull_meV_per_atom": 40, "magnetic_order": "antiferromagnetic"}, "notes_on_the_results": {"notes": ["The parameters are for atoms at rest. Velocities are for the γ ray of 73 keV. The splitting has the sign of eQVzz, for the ground level's tabulated quadrupole moment Q of +751 mb (Stone, IAEA, INDC(NDS)-0833, 2021).", "At Ir, a coarser mesh of k-points changes the quadrupole splitting by 0.01 mm/s.", "At Ir the calculation gives a contact hyperfine field of size 5.0 T.", "By Löwdin's projections in the DFT code, Ir's d orbitals hold 7.98 electrons, and dxy + dx²−y² − (dxz + dyz)/2 − dz² is +0.06, with z along the axis of Vzz. These counts move charge from anions to cations, so they compare only between sites with like neighbours, and to about 0.03 electron. A positive imbalance makes Vzz more positive, but uneven p orbitals, which aren't counted, often outweigh it.", "The isomer shift is against Ir metal, from the density at the nucleus by a straight line that is fitted to the measured shifts of 7 sites. So few sites make the known error itself unsure, and five of them are complex ions, which we calculated in salts of our own choice."]}, "run_times": {"this_property": ["r²SCAN single point with electric field gradients (14 atoms, 960 k-points, spin-polarised): 70 s on 16 vCPUs (Intel Xeon).", "r²SCAN single point with electric field gradients on a coarser k-mesh as a check (14 atoms, 450 k-points, spin-polarised): 70 s on 16 vCPUs (Intel Xeon).", "r²SCAN single point (14 atoms, 450 k-points, spin-polarised): 60 s on 16 vCPUs (Intel Xeon).", "Together these used 53 vCPU-minutes."]}}